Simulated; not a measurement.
{"formula": "Nb6AlTe", "space_group": "Pm-3", "property": "phonon-limited electrical resistivity", "method": {"name": "Harmonic phonons and their coupling to the electrons by linear response in PBEsol, with spin–orbit coupling, and then the Boltzmann equation, whose result our own script scales to the converged plasma energy", "program": "dft", "known_error": "In our tests on 16 heavy metals it gave 0.6 to 1.3 times the measured resistivities, and typically 0.85 times."}, "notes": ["The mesh of phonons stands for a supercell 16 Å wide. The electrons' smearing of 0.4 eV, with which the phonons were calculated, can hide a weak charge-density wave. For the sums over the Fermi surface, the phonons and their coupling were interpolated onto a much denser mesh.", "In our tests on 19 superconductors, which were without spin–orbit coupling, λ in PBEsol missed the value inferred from experiment by a factor of 1.4 on average.", "It's in PBEsol since we don't run r²SCAN's linear response with spin–orbit coupling."], "caution": "Some of these results are doubtful; see the notes after them.", "values": {"resistivity_300K_microohm_cm": 170, "resistivity_rise_300K_percent_per_K": 0.37, "resistivity_77K_microohm_cm": 24, "resistivity_of_8nm_wire_along_best_of_three_axes_300K_microohm_cm": 190, "current_weighted_mean_free_path_300K_nm": 1.1, "drude_lifetime_300K_fs": 3.6, "electronic_thermal_conductivity_by_wiedemann_franz_300K_W_per_m_K": 4.3, "plasma_energy_eV": 2.8, "root_mean_square_fermi_speed_1e6_m_per_s": 0.18, "states_of_both_spins_at_fermi_level_per_eV_per_atom": 1.62, "electron_phonon_coupling_lambda": 1.36, "transport_electron_phonon_coupling": 1.47, "phonon_energy_below_which_half_of_the_transport_coupling_lies_meV": 19, "phonon_energy_below_which_half_of_the_resistivity_at_77K_lies_meV": 17}, "structure": {"cell": {"a": 5.229}, "sites": [["Nb", "6f", 0.2459, 0, 0.5], ["Al", "1a", 0, 0, 0], ["Te", "1b", 0.5, 0.5, 0.5]], "relaxed_in": "r²SCAN", "starting_structure": "a guess, made by putting other elements into another crystal's structure, and relaxing or resizing it with learned potentials"}, "ground_state": {"method": "r²SCAN", "program": "dft", "energy_above_hull_meV_per_atom": 0, "magnetic_order": "none"}, "notes_on_the_results": {"notes": ["The values aren't for the structure given, but for the one to which it relaxes again in PBEsol without spin–orbit coupling, where its volume is 2.5% smaller.", "The density of states is averaged over much less than 0.1 eV, and a mean over that range differs from it.", "In μΩ cm, the resistivity is 1207 times the transport coupling, λ_tr, over the square of the plasma energy in eV, times 0.95 for how fully 300 K excites the phonons, and times 0.80 for the rest: the current favours the states that scatter least, and the bands change within kT of the Fermi level. The rise with temperature and the value at 77 K are by Ziman's formula, which at 77 K lay 10 to 80% above the full Boltzmann equation in our tests.", "The mean free path is so short that a real crystal's resistivity would begin to saturate, below the value given. The wire is a square one along an edge of the cubic cell, whose walls scatter every electron diffusely. Wires in other directions may differ: in our two tests on cubic metals, they gave up to 7% more in NiAl, and about twice as much in ReO₃.", "The mean free path isn't scaled to the converged plasma energy, and its convergence with the mesh for the Fermi surface wasn't checked. With an eighth of the points on the mesh for the Fermi surface, the resistivity comes out within 1%, and the wire's differs by 1%. The density of states on the mesh for the Fermi surface is 8% above the converged one, so λ is probably about as much too high. The figure that is given for the states at the Fermi level is the converged one, and not the mesh's. There were 2 runs, in which the phonons' mesh, the k-points and the Fermi surface's mesh stood for supercells of the following widths. At 16, 31 and 83 Å, the Fermi surface wasn't well resolved, and λ was 1.36. The run at 16, 31 and 114 Å gave this result. The phonons' own mesh wasn't refined. The phonons were calculated directly at none of the wavevectors that would double the primitive cell, so an instability there could be missed.", "Its λ is over 1.3, and one so large is often overstated. In our test, three compounds with one got about two to three times the λ that measurements give. The resistivity rises with λ. The Fermi level lies on a narrow peak, where the density of states is 62% above its mean over about 0.2 eV either way. The smeared phonons don't feel that peak, and scattering would wash it out, so λ may be too high. Spin fluctuations are left out, and if they are strong here they would add to the resistivity."]}, "run_times": {"this_property": ["PBEsol single point, 2 runs (8 atoms): 4 s (54 k-points) and 8 s (686 k-points) on 4 vCPUs (Intel Xeon).", "PBEsol relaxation (8 atoms, 250 k-points, 5 steps): 8 s on 4 vCPUs (Intel Xeon).", "PBEsol+SOC DFPT electron–phonon coupling with its ground state, Boltzmann resistivity and Eliashberg equations, 2 runs (8 atoms, 6×6×6 k-mesh, 3×3×3 q-mesh): 20 min (22×22×22 fine k- and q-mesh) and 25 min (16×16×16 fine k- and q-mesh) on 60 vCPUs (Intel Xeon).", "Together these used 46 vCPU-hours."]}}